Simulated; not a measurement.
{"property": "core-level binding energies and their shifts (XPS)", "surface": "Ge(100)-(2×1), with one H on each dimer atom", "species": "What this step leaves on the surface.", "step": "Ligand exchange on a hydrogen-ended face, on Ge(100)-(2×1), with one H on each dimer atom: Zr(NMe₂)₄ binds at Ge–H and loses NMe₂ as HNMe₂", "equation": "Ge–H* + Zr(NMe₂)₄ → Ge–Zr(NMe₂)₃* + HNMe₂", "notation": "A star marks what is bound to the surface. NMe₂ is dimethylamido.", "molecules": ["Zr(NMe₂)₄, tetrakis(dimethylamido)zirconium (TDMAZ)", "HNMe₂, dimethylamine"], "structure_from": "r²SCAN+rVV10 in our DFT code relaxed it, after a search with a learned potential. In that functional the step's energy is -0.55 eV, where a negative one is downhill. That doesn't show that the step occurs, and the product may have lower forms.", "series": ["Core levels after a step on several surfaces: Zr(NMe₂)₄ binds at X–H and loses NMe₂ as HNMe₂, changing the surface", "Core levels after a step on Ge(100)-(2×1), with one H on each dimer atom: M(NMe₂)₄ binds at Ge–H and loses NMe₂ as HNMe₂, changing the central atom M", "Core levels after a step on Ge(100)-(2×1), with one H on each dimer atom: ZrL₄ binds at Ge–H and loses L as HL, changing the ligand L", "Core levels after a step on Ge(100)-(2×1), with one H on each dimer atom: a precursor of Zr binds at Ge–H and loses NMe₂ as HNMe₂, changing the rest of the precursor"], "slab": "The slab was cut from the bulk crystal, with 7 atomic layers and an H-capped back. The lowest 2 layers and their H are held. Here its cell has 56 Ge, 41 H, Zr, 6 C and 3 N in all, on 1.28 nm², which makes 0.78 of the added species per nm².", "definition": "A binding energy is the energy that takes one electron out of that atom's core shell, with the other electrons relaxed and the nuclei held, as in the main line of an X-ray photoelectron spectrum (XPS). It counts from the clean face's vacuum level, with the substrate's own lines held where they are on the clean face, as spectra are aligned in practice. A measured spectrum counts from the sample's Fermi level, and so lies several eV lower, so it's the distances between the lines here, the substrate's included, that compare with one. A shift is this line less the other, so that a positive one is a higher binding energy. Its initial-state part is the change in the depth of the shell's Kohn–Sham level without a hole, and its final-state part is the rest, which is negative where the hole is better screened. Satellites, multiplets and vibrations are left out.", "method": "Plane-wave PAW DFT in VASP 6.6.1, in r²SCAN, HSE06 and PBEsol, all on that one structure, with a cutoff of 450 eV, real-space projectors, Gaussian smearing of 0.05 eV, a shifted 2×2 mesh, and the Coulomb kernel cut off across the vacuum. The PAW files are Ge_d, H, Zr_sv, C and N_GW. Each energy is the difference of two self-consistent total energies, with and without the hole (ΔSCF). The hole is spherical and has no spin, and the rest of the core is frozen. The runs have no spin. The electron leaves the slab. Our own classical correction turns the thin slab, with a hole in every cell, into a thick solid with one hole. It treats the hole as a charge in a layered dielectric (after Komsa and Pasquarello, Phys. Rev. Lett. 110, 095505, 2013), whose permittivity is the slab's own answer to a field in r²SCAN. With a hole the bands' fillings are held, with few or no empty bands, so VASP's warnings of too few bands and of their order are expected. The energy is minimised until a step gains under 3 meV, or for at most 16 steps (twice, if those still gain over 30), in PBEsol from the ground state's orbitals, and then in each other functional from the last one's. That aims at the state which grows out of the ground state, though where the hole pulls an empty level down, electrons can drift into it. Ge's 3d shell is in the valence, so a hole in its 3p shell stands in for one in 3d. HSE06 took one point of that mesh, plus r²SCAN's change from there to the whole mesh. Charges are Bader's, from critic2, and count the hole's own. They're only a rough guide to a shift, since a hole makes its atom's basin swell, and the border between two atoms of one element moves easily. So a species' gain of Bader electrons overstates what the hole draws from the slab, most of all where its atom is bonded to the surface. A bond here is a distance within about 0.4 Å of the sum of two covalent radii.", "scale": "The calculation gives only differences, so each functional is made to match one measured line of each element, which no shift depends on: Zr 3d5/2 at 178.8 eV from the Fermi level in zirconium (as given by the X-Ray Data Booklet), with HSE06 made to match r²SCAN on ZrCl4 gas instead; N 1s at 405.52 eV in NH3 gas (as given by Jana and Herbert, 2023); C 1s at 290.84 eV in CH4 gas (as given by Wang and Chong, 2025); Ge 3d5/2 at 36.85 eV in GeH4 gas (our estimate from the unresolved doublet's 36.9 eV in Perry and Jolly, 1973, on a later calibration). ", "known_errors": "Our lab check was on bare and ended faces of Si, Ge, diamond and SiC, small organic molecules on Si and Ge, and bare III–V faces. r²SCAN missed 31 measured shifts between two lines of one element in one sample by 0.12 eV on average, or 25% of their mean size (HSE06 by 0.12 eV and PBEsol by 0.14 eV), and by 0.6 at most, and had the right sign in 24 of the 25 of 0.2 eV or more. It missed 6 distances between lines of unlike elements by 0.17 eV on average, or 0.06% (HSE06 by 0.16 eV and PBEsol by 0.24 eV), and by 0.3 at most. In a change of those from one species or surface to another it missed by 0.23 eV, or 25% of the changes' mean size. That met our own marks. It had no case like this one, with such a species on this sort of substrate, so these values' errors may be larger. A transition metal's own line in a compound is less sure: r²SCAN missed 6 measured shifts of Ti, Cr, Fe and Co between gases by 0.45 eV on average, or 18% (HSE06 by 0.30 eV). The scale of Zr is set in a metallic crystal, and carries over to other materials less well. On such scales r²SCAN's binding energies of gases were off from measurements by -0.1 to +0.1 eV for Sn, -1.2 to -0.3 eV for Ti, -1.1 to -0.3 eV for Cr, +0.3 to +0.4 eV for Fe and +0.2 to +0.9 eV for Co (at most 0.3%), and no other element was tested. A distance between such a line and another element's has that error too, and shifts between like compounds should be surer. On the molecules by which we chose the PAW files, r²SCAN's shifts differed on average from those of all-electron PySCF, whose whole core relaxes, by 0.05 eV for Zr (2%; 4 molecules; 0.05 eV in the final-state part alone), 0.04 eV for N (1%; 8 molecules; 0.02 eV in the final-state part alone), 0.05 eV for C (1%; 10 molecules; 0.03 eV in the final-state part alone) and 0.04 eV for Ge (1%; 5 molecules; 0.10 eV in the final-state part alone). In tests on a few insulators and semiconductors, a line moved by 0.03 eV on average and 0.16 at most with the holes twice as far apart, at the same coverage (21 holes, in PBEsol); by 0.03 eV on average and 0.10 at most with a thicker slab (9 holes, in PBEsol); by 0.01 eV on average and 0.08 at most with a finer k-mesh (15 holes, in PBEsol); by 0.03 eV on average and 0.13 at most with a cutoff of 600 eV and exact projectors (9 holes, in r²SCAN). No shift of a surface species from a free molecule was checked against measurements, and such a one also has the error of the face's vacuum level. The lines are for this coverage, and include the field of the species in the other cells. In three PBEsol tests outside metals, a quarter of the coverage moved a line by 0.14 to 0.37 eV, or 14 to 27% of the species' change to the vacuum level. A line also depends on its structure: bonds 0.02 Å shorter moved one molecule's Hf 4f by 0.22 eV.", "substrate": {"about": "Its own lines are of a hole on one atom near the clean slab's middle, which is only 4 Å under its outermost atoms, moved by their initial-state shifts to the mean of that element's atoms there.", "binding_energy_eV": {"Ge 3d5/2": {"r²SCAN": 33.66, "HSE06": 33.71, "PBEsol": 33.7}}, "standard_deviation_of_those_atoms'_levels_in_r²SCAN_eV": {"Ge": 0.12}, "electronic_permittivity_in_the_slab's_middle_in_r²SCAN": 14.1, "change_of_the_vacuum_level_from_the_clean_face's_in_r²SCAN_eV": -0.98}, "lines": [{"line": "Zr 3d5/2", "atom": "Zr1", "which_is": "Zr in C6H18N3Zr, bonded to 3 N, and to Ge of the surface", "atoms_like_it_with_itself": 1, "bond_lengths_ang": {"N": [2.02, 2.02, 2.03], "surface Ge": [2.83]}, "height_over_the_clean_face's_outermost_heavy_atom_ang": 2.9, "binding_energy_eV": {"r²SCAN": 185.09, "HSE06": 185.02, "PBEsol": 184.81}, "shifts": [{"from": "free Zr(NMe2)4's Zr bonded to 4 N", "eV": {"r²SCAN": -0.12, "HSE06": -0.2, "PBEsol": -0.12}, "initial-state_part_in_r²SCAN_eV": 1.4, "final-state_part_in_r²SCAN_eV": -1.52}], "in_r²SCAN": {"bader_charge_without_and_with_the_hole_e": [2.17, 1.96], "species'_gain_of_bader_electrons_with_the_hole": 0.45, "correction_for_the_hole's_images_already_included_eV": 2.89}}, {"line": "N 1s", "atom": "N2", "which_is": "N in C6H18N3Zr, bonded to 2 C and Zr", "atoms_like_it_with_itself": 3, "bond_lengths_ang": {"C": [1.44, 1.45], "Zr": [2.02]}, "height_over_the_clean_face's_outermost_heavy_atom_ang": 3.6, "binding_energy_eV": {"r²SCAN": 402.9, "HSE06": 402.93, "PBEsol": 403.06}, "shifts": [{"from": "free Zr(NMe2)4's N bonded to 2 C and Zr", "eV": {"r²SCAN": 0.06, "HSE06": 0.05, "PBEsol": 0.04}, "initial-state_part_in_r²SCAN_eV": 1.43, "final-state_part_in_r²SCAN_eV": -1.37}], "in_r²SCAN": {"bader_charge_without_and_with_the_hole_e": [-1.28, -1.21], "species'_gain_of_bader_electrons_with_the_hole": 0.22, "range_of_the_like_atoms'_initial-state_shifts_from_this_one_eV": [-0.05, 0.02], "correction_for_the_hole's_images_already_included_eV": 2.98}}, {"line": "C 1s", "atom": "C3", "which_is": "C in C6H18N3Zr, bonded to 3 H and N", "atoms_like_it_with_itself": 6, "bond_lengths_ang": {"H": [1.09, 1.1, 1.1], "N": [1.44]}, "height_over_the_clean_face's_outermost_heavy_atom_ang": 4.7, "binding_energy_eV": {"r²SCAN": 290.95, "HSE06": 290.94, "PBEsol": 290.89}, "shifts": [{"from": "free Zr(NMe2)4's C bonded to 3 H and N (the mean of 8 such atoms, at 290.89 eV in r²SCAN, which lie from 290.81 to 290.98)", "eV": {"r²SCAN": 0.05, "HSE06": 0.02, "PBEsol": 0.02}, "initial-state_part_in_r²SCAN_eV": 1.08, "final-state_part_in_r²SCAN_eV": -1.03}], "in_r²SCAN": {"bader_charge_without_and_with_the_hole_e": [0.4, -0.76], "species'_gain_of_bader_electrons_with_the_hole": 0.17, "range_of_the_like_atoms'_initial-state_shifts_from_this_one_eV": [-0.11, 0.13], "correction_for_the_hole's_images_already_included_eV": 3.22}}, {"line": "Ge 3d5/2", "atom": "Ge4", "which_is": "surface Ge bonded to 3 Ge, and to Zr of the species", "atoms_like_it_with_itself": 1, "bond_lengths_ang": {"Ge": [2.48, 2.48, 2.54], "species Zr": [2.83]}, "height_over_the_clean_face's_outermost_heavy_atom_ang": 0.2, "binding_energy_eV": {"r²SCAN": 33.28, "HSE06": 33.37, "PBEsol": 33.35}, "shifts": [{"from": "the substrate's own line", "eV": {"r²SCAN": -0.38, "HSE06": -0.34, "PBEsol": -0.35}, "initial-state_part_in_r²SCAN_eV": -0.42, "final-state_part_in_r²SCAN_eV": 0.04}], "in_r²SCAN": {"bader_charge_without_and_with_the_hole_e": [-0.32, -0.56], "correction_for_the_hole's_images_already_included_eV": 2.46}}], "agreement_of_the_functionals": {"shifts_whose_sign_they_agree_on": 2, "shifts_whose_sign_they_disagree_on": 0, "other_shifts_within_0.1_eV_of_zero_in_one_or_more": 2, "their_mean_span": "0.04 eV, or 27% of the shifts' mean size"}, "clean_face's_top_atoms'_binding_energies_in_r²SCAN_eV": ["Ge bonded to H and 3 Ge, 0.0 Å deep: 33.81", "Ge bonded to 4 Ge, 1.3 Å deep: 33.65"], "structure": {"about": "In Å, with z along the outward normal. The atoms with lines are numbered, and the rest of the species and the slab's nearest atoms follow.", "cell_ang": [[11.313, 0.0, 0.0], [0.0, 11.313, 0.0], [0.0, 0.0, 25.0]], "atoms": ["Zr1 0.00 0.00 0.00", "N2 1.91 0.15 0.66", "C3 -0.70 -2.61 1.79", "Ge4 0.28 -0.70 -2.72", "C 2.59 -1.13 0.73", "C 2.73 1.24 1.14", "H 2.88 -1.38 1.76", "H 1.94 -1.93 0.36", "H 3.49 -1.14 0.10", "H 2.20 2.19 1.06", "H 3.66 1.32 0.56", "H 3.01 1.09 2.19", "C -0.22 2.83 -0.43", "N -0.90 1.78 0.31", "C -1.96 2.29 1.15", "H 0.60 2.41 -1.03", "H 0.23 3.59 0.23", "H -0.89 3.34 -1.13", "H -2.45 1.47 1.68", "H -1.57 2.99 1.90", "H -2.72 2.82 0.57", "C -2.44 -1.32 0.74", "N -1.01 -1.48 0.95", "H -2.65 -0.50 0.05", "H -2.89 -2.22 0.31", "H -2.96 -1.10 1.68", "H 0.38 -2.68 1.96", "H -1.18 -2.52 2.78", "H -1.04 -3.55 1.34", "H -2.87 -3.25 -1.53", "H -3.22 -8.59 -1.53", "H 2.52 -3.02 -1.58", "H 2.84 2.48 -1.53", "H -0.33 -5.65 -1.52", "Ge -1.47 -1.68 -4.17", "Ge 1.27 1.05 -4.18", "Ge 2.06 -2.50 -2.96", "H 5.32 -0.04 -1.51", "Ge 3.16 2.07 -2.98", "Ge -0.72 -5.32 -2.98", "Ge -3.57 -8.18 -2.98", "Ge -1.68 -7.21 -4.20", "Ge -2.49 -3.56 -2.99"]}, "run_times": ["the ground state of a slab in VASP, in PBEsol and then r²SCAN, with its answer to a field (107 atoms): 1,422 s on 16 vCPUs (Intel Xeon).", "the ground state of a slab in VASP, in PBEsol and then r²SCAN and then HSE06 (107 atoms): 2,527 s on 16 vCPUs (AMD EPYC).", "a core hole of a slab in VASP, in PBEsol and then r²SCAN, 4 runs (107 atoms): 675 to 897 s each on 16 vCPUs (AMD EPYC).", "a core hole of a slab in VASP, in PBEsol and then r²SCAN and then HSE06, 4 runs (107 atoms): 1,964 to 3,604 s each on 16 vCPUs (AMD EPYC, Intel Xeon)."]}